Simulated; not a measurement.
{"formula": "CoCm2(SO4)2(TeO3)2", "space_group": "P-1", "property": "refractive index and optical absorption", "method": {"name": "r²SCAN+U by independent particles, moved to HSE06's gap, without excitons, local fields, phonons or spin–orbit coupling", "program": "dft", "known_error": "We have no test on magnets, and in our tests on 54 other crystals with direct gaps over 1.2 eV, it missed the refractive index measured below the gap by 3% on average."}, "notes": ["Spin–orbit coupling, which is left out, narrows the band gap by an estimated 0.16 eV, and may move the onsets by as much.", "The onsets share the error of HSE06's gap. We have no test on such magnets, and in our tests on four magnetic dioxides of actinides HSE06 missed the measured gap by 0.3 eV on average.", "Coordinates of k are in the reciprocal axes of the conventional cell.", "The remaining notes are on the crystal's structure and ground state.", "Nearly all the compounds of Cm from which the hull is built are copies of like elements' compounds, so a missing competing phase is likelier than usual.", "In our tests on oxides, the gap in r²SCAN with a U missed measured ones by 0.5 eV on average, and was about as often too wide as too narrow.", "With spin–orbit coupling a gap in r²SCAN+U is usually too narrow, so it needn't be nearer the real one than the gap without.", "r²SCAN+U can choose the wrong magnetic order, or give one to a crystal that really has none."], "caution": "The crystal's structure or ground state is in some doubt; see the notes after the results.", "values": {"refractive_index_at_long_wavelengths": 1.85, "electronic_permittivity": 3.41, "refractive_index_at_589_nm": 1.88, "refractive_index_at_589_nm_by_polarisation": {"at 33° from c": 1.82, "at 59° from c": 1.89, "at 25° from a": 1.91}, "birefringence_at_long_wavelengths": 0.081, "birefringence_at_589_nm": 0.091, "abbe_number": 41, "onset_of_direct_absorption_at_1_per_μm_eV": 5.11, "onset_above_band_gap_eV": 0.44, "onset_of_direct_absorption_at_10_per_μm_eV": 5.7, "direct_absorption_at_589_nm_per_μm": 0, "efficiency_of_an_ideal_solar_cell_0.5_μm_thick_by_direct_absorption_percent": 0.0}, "structure": {"cell": {"a": 5.352, "b": 7.962, "c": 8.227, "alpha": 64.48, "beta": 72.65, "gamma": 86.31}, "sites": [["Co", "1a", 0, 0, 0], ["Cm", "2i", 0.088, 0.2505, 0.5177], ["Te", "2i", 0.4814, 0.7326, 0.1554], ["S", "2i", 0.2234, 0.7523, 0.754], ["O", "2i", 0.0792, 0.5946, 0.7646], ["O", "2i", 0.1212, 0.7793, 0.9273], ["O", "2i", 0.1826, 0.92, 0.588], ["O", "2i", 0.2536, 0.9237, 0.1625], ["O", "2i", 0.2555, 0.5666, 0.3907], ["O", "2i", 0.2798, 0.1914, 0.7575], ["O", "2i", 0.5053, 0.7226, 0.7225]], "relaxed_in": "r²SCAN+U (U = 2.3 eV on Co)", "starting_structure": "a guess, made by putting other elements into another crystal's structure, with its cell estimated from like compounds, by learned potentials and a fit to DFT's volumes"}, "ground_state": {"method": "r²SCAN+U", "program": "dft", "energy_above_hull_meV_per_atom": 0, "magnetic_order": "ferrimagnetic", "kind_of_order_is_decided_in_this_method": false}, "notes_on_the_results": {"notes": ["Every transition is moved up by 1.08 eV, which makes the least direct gap 4.77 eV, as in HSE06. The band gap in HSE06 is 4.67 eV, and without phonons nothing is absorbed between the two.", "The transition across r²SCAN+U's least direct gap, at the zone-boundary point k = (0.5, 0, 0.5), is forbidden or nearly so: its Kane energy 2|p|²/m is under 0.01 eV. The first transition at that point whose mean Kane energy is 1 eV or more lies 1.81 eV higher.", "Direct absorption that is under 1 per μm, but can still matter in a thick piece, begins at the least direct gap of 4.77 eV.", "Some polarisation reaches 1 per μm at 5.08 eV, and at 5.30 eV all of them do, a spread of 0.21 eV. The first polarisation lies at 54° from b and the last at 28° from b, 78° apart.", "Up to 12 eV, the mean ε₂, smoothed by 0.1 eV, has peaks of 3.5 at 7.9 eV, 3.2 at 9.4 eV and 3.5 at 11.5 eV.", "In a magnet one shift for all transitions is crude, and those within an ion's own shell, which colour many such crystals, are missing. If p, d or f levels of Cm and Te form a band edge, spin–orbit coupling mixes them, which can brighten a weak or forbidden transition, though not one that parity forbids, and can shrink the spread between polarisations. r²SCAN+U misplaces the f levels of Cm, so the transitions from or to them are unreliable.", "The remaining notes are on the crystal's structure and ground state.", "The magnetic order is undecided, since the lowest states are too close to rank with confidence.", "The gap depends on the order: in r²SCAN+U and on the same k-points, another state, with opposed spins and no net moment, has a gap that is 0.10 eV wider."]}, "run_times": {"this_property": ["HSE06 single point with band energies (21 atoms, 24 k-points, bands at 6 k-points, spin-polarised): 12 min on 16 vCPUs (Intel Xeon).", "r²SCAN+U single point with independent-particle optics, 2 runs (21 atoms, 160 k-points, spin-polarised): 3.6 min (1 k-point for the optics, 66 empty bands) and 19 min (94 empty bands, k·p interpolation between the k-points) on 16 vCPUs (AMD EPYC).", "Together these used 9.0 vCPU-hours."]}}